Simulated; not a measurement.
{"fragment": "Al(CH3)2", "formula": "AlC2H6", "face": "Mo(110)", "about": "Part of a network of reactions for the thermal atomic layer deposition of Mo on itself. The slab was cut from the crystal at rev-vdW-DF2's lattice (a = 3.149 Å), and is 6.7 Å thick, with its lowest 50% of atoms held. In rev-vdW-DF2's tests of this slab with Cl, CO and an adatom, a finer k-mesh than the energies' moved an energy of adsorption by up to 0.03 eV (1.5%), a wider cell (where the site was the same) by 0.02 eV (0.8%), and more held layers by 0.02 eV (0.9%), where the percentages are of those energies' mean size. ", "method": "Plane-wave PAW DFT. rev-vdW-DF2 made the structures and vibrations, from starts that learned potentials proposed, and r²SCAN+rVV10, optB88-vdW and RPBE are single points on those structures. optB88-vdW is close kin to rev-vdW-DF2, so their agreement shows little, and RPBE has no dispersion, so it binds large fragments too weakly. A star marks what is adsorbed. Each fragment is alone in its cell on a clean face, where a film that grows is crowded and rough. Energies are electronic, with no zero-point energy unless they say so. The slab is Mo64, with its lowest 32 atoms held, in a cell of 1.12 nm² by 25 Å, with a dipole correction. Its k-mesh is 2×2 shifted for structures and 3×3 for energies, which are extrapolated from a Gaussian smearing of 0.2 eV. Each energy had a search for lower electronic states. rev-vdW-DF2's also tested for a magnet, and the other methods have spin only where it found one. Free molecules and solids were relaxed in rev-vdW-DF2 too, in cells and meshes of their own, and each method has one cutoff for them and the slab. Atoms count as bonded within 1.22 times the sum of their covalent radii plus 0.1 Å, and hollows of different stacking aren't told apart. Wavenumbers are with the slab held still, so by the reduced mass the stretch of a bond to one of its atoms is too low, by up to about half where that atom is much the lighter.", "search": "The learned potential PET-MAD relaxed 112 starts, which were made by docking it at random sites. It then tried 64 changes to the lowest. Another learned potential relaxed 144 more starts. DFT relaxed 5 of the proposed structures.", "known_errors": ["Against 9 binding energies of H, O and small molecules on Ru, Rh and Ir, derived from measurements, the mean absolute error was 0.33 eV (29% of the mean size) in rev-vdW-DF2, 0.49 (43%) in r²SCAN+rVV10, 0.33 (29%) in optB88-vdW and 0.29 (25%) in RPBE. In rev-vdW-DF2, all of them were too strong. RPBE's error is mostly that of NH₃ and two alkanes, which it binds too weakly or not at all. In rev-vdW-DF2, 7 differences between them of over 0.2 eV (0.61 on average) were 25% off, and 100% had the right sign. So rev-vdW-DF2 missed our pass mark (0.2 eV and 25%, with differences under 50% off and 85% right in sign). Trends between faces are barely tested. No measured case had a halogen, a precursor or a large ligand, or was on Mo or a compound.", "In all 26 whole reactions that were checked against tabulated enthalpies (of metal halides, carbonyls and RuO₄), all four methods put the way from the gaseous precursor to the film too far uphill, by a mean 1.6 to 1.9 eV a molecule (47% to 57% of the mean size). Their spread doesn't show this error, and how it's shared among the steps is unknown.", "A random 75 early fragments were searched again, about three times as hard and from another seed. In rev-vdW-DF2 that found a state over 0.1 eV lower (3% of a mean formation energy) in 6 of them, by at most 0.8 eV. The larger ones among them had had about 50 to 65 starts on PET-MAD, where later ones have 112."], "first_starts_that_became_something_else_on_PET-MAD": {"Al(CH3)* + CH3*": 15}, "formation_energy_eV": {"reaction": "Al(solid) + 2 CH4(g) → Al(CH3)2* + H2(g)", "rev-vdW-DF2": -0.16, "r²SCAN+rVV10": -0.2, "optB88-vdW": -0.27, "RPBE": 0.57, "range": "0.84 eV, 280% of their mean size (0.11 eV without RPBE)", "signs": "differ, but only by RPBE's"}, "in_rev-vdW-DF2": {"bonded": "Al to 4 Mo; C to 1 Mo", "bonds_to_the_slab_Å": {"Al1–Mo(s)": [2.66, 2.68, 2.98, 3.23], "C6–Mo(s)": [2.52]}, "own_bonds_Å": {"Al1–C2": 1.97, "C2–H3": 1.1, "C2–H4": 1.1, "C2–H5": 1.1, "Al1–C6": 2.06, "C6–H7": 1.1, "C6–H8": 1.11, "C6–H9": 1.1}, "bader_charge_e": 0.14, "bader_charges_e": {"Al1": 1.53, "C2": -0.7, "H3": 0.01, "H4": 0.0, "H5": 0.0, "C6": -0.73, "H7": 0.02, "H8": -0.01, "H9": 0.02}, "work_function_eV": {"clean": 4.84, "with_it": 4.6}, "d_band_centre_of_the_bonded_atoms_when_clean_eV": -0.21, "largest_move_of_a_slab_atom_Å": 0.13, "wavenumbers_cm-1": "36 65 87 90 111 144 201 234 251 442 493 608 621 632 677 1153 1162 1331 1371 1388 1402 2764 2925 2927 2990 2999 3028", "structure_Å": "Al1 0.00 0.00 2.19; C2 -0.68 -0.65 3.91; H3 -1.44 -1.44 3.78; H4 0.14 -1.05 4.53; H5 -1.15 0.18 4.47; C6 1.53 1.32 2.61; H7 2.16 0.62 3.18; H8 2.25 1.98 2.07; H9 1.01 2.00 3.31; Mo(s) -0.74 -1.35 -0.01; Mo(s) -1.63 1.24 0.02; Mo(s) 1.98 -1.33 0.01; Mo(s) 1.09 1.29 0.13"}, "doubts": ["Some of these results are doubtful; see the notes after them."], "notes_on_the_results": {"doubts": ["In DFT 2 of its 5 starts didn't stay whole, and the lowest of those became Al(CH3)* + CH3*, so this minimum may be a high and short-lived one, whose energy is no guide to how strongly the face binds it."]}, "run_times": ["a search for a fragment's poses with the learned potential PET-MAD (73 atoms): 312 s on 16 vCPUs (Intel Xeon).", "relaxations with a learned potential, and not DFT (73 atoms): 20 s on one shared H100.", "rev-vdW-DF2 relaxation of a slab, 6 runs (64 to 73 atoms): 29 to 480 s each on 16 vCPUs (AMD EPYC, Intel Xeon).", "rev-vdW-DF2 single point on a slab, with a search for lower electronic states, 3 runs (64 to 73 atoms): 20 to 368 s each on 16 vCPUs (AMD EPYC, Intel Xeon).", "r²SCAN+rVV10 single point on a slab, with a search for lower electronic states, 2 runs (64 to 73 atoms): 138 to 166 s each on 16 vCPUs (AMD EPYC).", "optB88-vdW single point on a slab, with a search for lower electronic states, 2 runs (64 to 73 atoms): 41 to 59 s each on 16 vCPUs (AMD EPYC).", "RPBE single point on a slab, with a search for lower electronic states, 2 runs (64 to 73 atoms): 45 to 91 s each on 16 vCPUs (AMD EPYC, Intel Xeon).", "rev-vdW-DF2 force constants of an adsorbate by finite differences in the DFT code, 2 runs (73 atoms): 429 to 688 s each on 16 vCPUs (AMD EPYC, Intel Xeon)."]}